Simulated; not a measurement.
{"formula": "Mg2Te3O8", "space_group": "C2/c", "property": "infrared spectrum", "method": {"name": "r²SCAN, from the harmonic vibrations at Γ and the Born charges", "program": "dft", "known_error": "In our tests of r²SCAN on 200 measured infrared and Raman lines of 41 crystals, half of the frequencies were within 1.6% and nine in ten within 7%, soft ones worst, but no intensity was compared with a measurement."}, "notes": ["By symmetry, the optical modes are 19Ag + 20Bg, seen in Raman spectra alone; and 18Au + 18Bu, seen in infrared spectra alone.", "Only a few kinds of bond are examined in naming a mode's motion, so it may also stretch others.", "The lines are at their harmonic, transverse frequencies. Stability away from Γ wasn't calculated. Intensities are areas, averaged over directions and for a mole of the formula as it's written. A relative one has the largest as 100, and is null where symmetry forbids the line. Brackets give the direction of the field that is absorbed. Only the main shares of the kinetic energy are given.", "The values leave out spin–orbit coupling.", "The remaining notes are on the crystal's structure and ground state.", "The gap in r²SCAN is typically 20 to 30% too narrow, by our tests."], "structure": {"cell": {"a": 12.64, "b": 5.232, "c": 11.616, "beta": 98.52}, "sites": [["Mg", "8f", 0.2322, 0.1917, 0.3528], ["Te", "4e", 0, 0.8405, 0.25], ["Te", "8f", 0.1366, 0.1881, 0.0568], ["O", "8f", 0.0804, 0.0659, 0.3528], ["O", "8f", 0.1143, 0.1334, 0.636], ["O", "8f", 0.2005, 0.3544, 0.1926], ["O", "8f", 0.2369, 0.4916, 0.9733]], "relaxed_in": "r²SCAN", "starting_structure": "a calculated one from the Materials Project"}, "values": {"infrared_active_lines": 36, "strongest_line_cm-1": 711, "its_intensity_km_per_mol": 1252, "total_intensity_km_per_mol": 9544, "highest_polar_longitudinal_frequency_cm-1": 795, "lines": [{"frequency_cm-1": 64, "symmetry": "Ag", "relative_intensity": null, "raman_active": true, "kinetic_energy": "Te 73%, O 20%"}, {"frequency_cm-1": 72, "symmetry": "Bg", "relative_intensity": null, "raman_active": true, "kinetic_energy": "Te 62%, O 25%"}, {"frequency_cm-1": 72, "symmetry": "Bu (⊥ b)", "relative_intensity": 0, "raman_active": false, "kinetic_energy": "Te 70%, O 25%"}, {"frequency_cm-1": 85, "symmetry": "Bg", "relative_intensity": null, "raman_active": true, "kinetic_energy": "Te 89%"}, {"frequency_cm-1": 90, "symmetry": "Au (∥ b)", "relative_intensity": 0, "raman_active": false, "kinetic_energy": "Te 79%, O 20%"}, {"frequency_cm-1": 113, "symmetry": "Au (∥ b)", "relative_intensity": 0, "raman_active": false, "kinetic_energy": "Te 76%, O 22%"}, {"frequency_cm-1": 116, "symmetry": "Bg", "relative_intensity": null, "raman_active": true, "kinetic_energy": "Te 82%"}, {"frequency_cm-1": 124, "symmetry": "Bu (⊥ b)", "relative_intensity": 0, "raman_active": false, "kinetic_energy": "Te 76%, O 19%"}, {"frequency_cm-1": 127, "symmetry": "Ag", "relative_intensity": null, "raman_active": true, "kinetic_energy": "Te 74%, O 22%"}, {"frequency_cm-1": 128, "symmetry": "Bg", "relative_intensity": null, "raman_active": true, "kinetic_energy": "Te 67%, O 29%"}, {"frequency_cm-1": 131, "symmetry": "Ag", "relative_intensity": null, "raman_active": true, "kinetic_energy": "Te 72%, O 21%"}, {"frequency_cm-1": 134, "symmetry": "Bu (⊥ b)", "relative_intensity": 38, "raman_active": false, "kinetic_energy": "O 62%, Te 29%"}, {"frequency_cm-1": 147, "symmetry": "Au (∥ b)", "relative_intensity": 2, "raman_active": false, "kinetic_energy": "Te 72%, O 25%"}, {"frequency_cm-1": 155, "symmetry": "Bu (⊥ b)", "relative_intensity": 46, "raman_active": false, "kinetic_energy": "Te 57%, O 29%"}, {"frequency_cm-1": 155, "symmetry": "Bg", "relative_intensity": null, "raman_active": true, "kinetic_energy": "O 84%"}, {"frequency_cm-1": 182, "symmetry": "Bu (⊥ b)", "relative_intensity": 17, "raman_active": false, "kinetic_energy": "O 66%, Te 27%"}, {"frequency_cm-1": 185, "symmetry": "Au (∥ b)", "relative_intensity": 4, "raman_active": false, "kinetic_energy": "O 74%"}, {"frequency_cm-1": 186, "symmetry": "Bg", "relative_intensity": null, "raman_active": true, "kinetic_energy": "Te 68%, O 24%"}, {"frequency_cm-1": 188, "symmetry": "Ag", "relative_intensity": null, "raman_active": true, "kinetic_energy": "Te 76%, O 20%"}, {"frequency_cm-1": 194, "symmetry": "Ag", "relative_intensity": null, "raman_active": true, "kinetic_energy": "O 66%, Mg 19%"}, {"frequency_cm-1": 194, "symmetry": "Bu (⊥ b)", "relative_intensity": 48, "raman_active": false, "kinetic_energy": "O 88%"}, {"frequency_cm-1": 215, "symmetry": "Bg", "relative_intensity": null, "raman_active": true, "kinetic_energy": "O 48%, Mg 35%, Te 17%"}, {"frequency_cm-1": 224, "symmetry": "Au (∥ b)", "relative_intensity": 6, "raman_active": false, "kinetic_energy": "O 74%, Mg 15%"}, {"frequency_cm-1": 237, "symmetry": "Ag", "relative_intensity": null, "raman_active": true, "kinetic_energy": "O 64%, Mg 20%, Te 17%"}, {"frequency_cm-1": 238, "symmetry": "Au (∥ b)", "relative_intensity": 18, "raman_active": false, "kinetic_energy": "O 68%, Mg 23%"}, {"frequency_cm-1": 256, "symmetry": "Ag", "relative_intensity": null, "raman_active": true, "kinetic_energy": "Mg 48%, O 43%"}, {"frequency_cm-1": 259, "symmetry": "Bu (⊥ b)", "relative_intensity": 64, "raman_active": false, "kinetic_energy": "O 54%, Mg 36%"}, {"frequency_cm-1": 273, "symmetry": "Bg", "relative_intensity": null, "raman_active": true, "kinetic_energy": "O 74%, Mg 18%"}, {"frequency_cm-1": 278, "symmetry": "Au (∥ b)", "relative_intensity": 0, "raman_active": false, "kinetic_energy": "Mg 67%, O 31%"}, {"frequency_cm-1": 298, "symmetry": "Au (∥ b)", "relative_intensity": 16, "raman_active": false, "kinetic_energy": "Mg 60%, O 30%"}, {"frequency_cm-1": 302, "symmetry": "Bu (⊥ b)", "relative_intensity": 23, "raman_active": false, "kinetic_energy": "O 67%, Mg 24%"}, {"frequency_cm-1": 303, "symmetry": "Ag", "relative_intensity": null, "raman_active": true, "kinetic_energy": "O 83%"}, {"frequency_cm-1": 303, "symmetry": "Bg", "relative_intensity": null, "raman_active": true, "kinetic_energy": "O 79%"}, {"frequency_cm-1": 322, "symmetry": "Bg", "relative_intensity": null, "raman_active": true, "kinetic_energy": "O 47%, Mg 36%, Te 17%"}, {"frequency_cm-1": 323, "symmetry": "Ag", "relative_intensity": null, "raman_active": true, "kinetic_energy": "Mg 56%, O 36%"}, {"frequency_cm-1": 333, "symmetry": "Ag", "relative_intensity": null, "raman_active": true, "kinetic_energy": "O 74%, Mg 23%"}, {"frequency_cm-1": 340, "symmetry": "Au (∥ b)", "relative_intensity": 12, "raman_active": false, "kinetic_energy": "O 67%, Mg 27%"}, {"frequency_cm-1": 345, "symmetry": "Bu (⊥ b)", "relative_intensity": 15, "raman_active": false, "kinetic_energy": "Mg 74%, O 19%"}, {"frequency_cm-1": 346, "symmetry": "Bg", "relative_intensity": null, "raman_active": true, "kinetic_energy": "Mg 57%, O 35%"}, {"frequency_cm-1": 356, "symmetry": "Ag", "relative_intensity": null, "raman_active": true, "kinetic_energy": "Mg 51%, O 43%"}, {"frequency_cm-1": 358, "symmetry": "Bu (⊥ b)", "relative_intensity": 26, "raman_active": false, "kinetic_energy": "Mg 67%, O 22%"}, {"frequency_cm-1": 359, "symmetry": "Bg", "relative_intensity": null, "raman_active": true, "kinetic_energy": "Mg 52%, O 43%"}, {"frequency_cm-1": 359, "symmetry": "Au (∥ b)", "relative_intensity": 3, "raman_active": false, "kinetic_energy": "O 79%"}, {"frequency_cm-1": 373, "symmetry": "Bu (⊥ b)", "relative_intensity": 41, "raman_active": false, "kinetic_energy": "O 82%"}, {"frequency_cm-1": 374, "symmetry": "Bg", "relative_intensity": null, "raman_active": true, "kinetic_energy": "O 54%, Mg 30%, Te 15%"}, {"frequency_cm-1": 384, "symmetry": "Ag", "relative_intensity": null, "raman_active": true, "kinetic_energy": "O 68%, Mg 29%"}, {"frequency_cm-1": 393, "symmetry": "Au (∥ b)", "relative_intensity": 18, "raman_active": false, "kinetic_energy": "O 56%, Mg 41%"}, {"frequency_cm-1": 402, "symmetry": "Bu (⊥ b)", "relative_intensity": 20, "raman_active": false, "kinetic_energy": "O 73%, Mg 19%"}, {"frequency_cm-1": 412, "symmetry": "Ag", "relative_intensity": null, "raman_active": true, "kinetic_energy": "O 81%"}, {"frequency_cm-1": 419, "symmetry": "Bg", "relative_intensity": null, "raman_active": true, "kinetic_energy": "O 81%"}, {"frequency_cm-1": 431, "symmetry": "Au (∥ b)", "relative_intensity": 3, "raman_active": false, "kinetic_energy": "O 85%"}, {"frequency_cm-1": 481, "symmetry": "Au (∥ b)", "relative_intensity": 46, "raman_active": false, "kinetic_energy": "O 88%"}, {"frequency_cm-1": 483, "symmetry": "Bu (⊥ b)", "relative_intensity": 37, "raman_active": false, "kinetic_energy": "O 86%"}, {"frequency_cm-1": 492, "symmetry": "Ag", "relative_intensity": null, "raman_active": true, "kinetic_energy": "O 89%"}, {"frequency_cm-1": 511, "symmetry": "Bu (⊥ b)", "relative_intensity": 60, "raman_active": false, "kinetic_energy": "O 93%", "motion": "stretches Te–O"}, {"frequency_cm-1": 513, "symmetry": "Au (∥ b)", "relative_intensity": 12, "raman_active": false, "kinetic_energy": "O 89%"}, {"frequency_cm-1": 517, "symmetry": "Bg", "relative_intensity": null, "raman_active": true, "kinetic_energy": "O 87%"}, {"frequency_cm-1": 538, "symmetry": "Bu (⊥ b)", "relative_intensity": 29, "raman_active": false, "kinetic_energy": "O 96%", "motion": "stretches Te–O"}, {"frequency_cm-1": 538, "symmetry": "Ag", "relative_intensity": null, "raman_active": true, "kinetic_energy": "O 96%"}, {"frequency_cm-1": 549, "symmetry": "Bg", "relative_intensity": null, "raman_active": true, "kinetic_energy": "O 96%"}, {"frequency_cm-1": 575, "symmetry": "Bg", "relative_intensity": null, "raman_active": true, "kinetic_energy": "O 95%", "motion": "stretches Te–O"}, {"frequency_cm-1": 595, "symmetry": "Au (∥ b)", "relative_intensity": 8, "raman_active": false, "kinetic_energy": "O 94%", "motion": "stretches Te–O"}, {"frequency_cm-1": 630, "symmetry": "Ag", "relative_intensity": null, "raman_active": true, "kinetic_energy": "O 97%", "motion": "stretches Te–O"}, {"frequency_cm-1": 635, "symmetry": "Ag", "relative_intensity": null, "raman_active": true, "kinetic_energy": "O 94%", "motion": "stretches Te–O"}, {"frequency_cm-1": 636, "symmetry": "Bg", "relative_intensity": null, "raman_active": true, "kinetic_energy": "O 93%", "motion": "stretches Te–O"}, {"frequency_cm-1": 648, "symmetry": "Bu (⊥ b)", "relative_intensity": 11, "raman_active": false, "kinetic_energy": "O 90%", "motion": "stretches Te–O"}, {"frequency_cm-1": 674, "symmetry": "Au (∥ b)", "relative_intensity": 16, "raman_active": false, "kinetic_energy": "O 93%", "motion": "stretches Te–O"}, {"frequency_cm-1": 701, "symmetry": "Bg", "relative_intensity": null, "raman_active": true, "kinetic_energy": "O 92%", "motion": "stretches Te–O"}, {"frequency_cm-1": 711, "symmetry": "Bu (⊥ b)", "relative_intensity": 100, "raman_active": false, "kinetic_energy": "O 92%", "motion": "stretches Te–O"}, {"frequency_cm-1": 737, "symmetry": "Bu (⊥ b)", "relative_intensity": 7, "raman_active": false, "kinetic_energy": "O 92%", "motion": "stretches Te–O"}, {"frequency_cm-1": 740, "symmetry": "Ag", "relative_intensity": null, "raman_active": true, "kinetic_energy": "O 92%", "motion": "stretches Te–O"}, {"frequency_cm-1": 757, "symmetry": "Au (∥ b)", "relative_intensity": 5, "raman_active": false, "kinetic_energy": "O 91%", "motion": "stretches Te–O"}, {"frequency_cm-1": 761, "symmetry": "Ag", "relative_intensity": null, "raman_active": true, "kinetic_energy": "O 92%", "motion": "stretches Te–O"}, {"frequency_cm-1": 761, "symmetry": "Au (∥ b)", "relative_intensity": 11, "raman_active": false, "kinetic_energy": "O 92%", "motion": "stretches Te–O"}, {"frequency_cm-1": 785, "symmetry": "Bg", "relative_intensity": null, "raman_active": true, "kinetic_energy": "O 88%", "motion": "stretches Te–O"}]}, "ground_state": {"method": "r²SCAN", "program": "dft", "energy_above_hull_meV_per_atom": 0, "magnetic_order": "none"}, "notes_on_the_results": {"notes": ["The Born charges, as means over directions and each element's atoms, are 2.23 for Mg, 3.78 for Te and −1.97 for O. A line's dipole needn't follow from the mean Born charges, since their principal values run from 1.82 to 2.61 for Mg, from 1.40 to 6.23 for Te and from −4.15 to −1.06 for O."]}, "run_times": {"this_property": ["r²SCAN DFPT Γ-point phonons, permittivity and Born charges with their ground state (26 atoms, 24 k-points, further k-points of its own for the field's response): 80 s on 16 vCPUs (AMD EPYC)."]}}